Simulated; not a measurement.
{"formula": "Zr2Pd9Bi", "space_group": "P4/mmm", "property": "plasma frequency and Fermi velocity", "method": {"name": "r²SCAN", "program": "The DFT code and BoltzTraP2 26.3.1", "known_error": "In our tests on 28 metals, its plasma frequencies missed the measured ones by 13% in the median and were mostly too high, most of all in the magnets Fe and FeSn, at 1.7 and 2.6 times the measured."}, "notes": ["BoltzTraP2 interpolated the bands from 115 irreducible k-points. The sums over the Fermi surface are at 300 K, without spin–orbit coupling. The plasma frequency is Drude's, unscreened. All electrons are taken to have one mean free path λ, which isn't calculated. Correlations that make electrons heavier are left out."], "values": {"plasma_frequency_eV": 2.38, "rms_fermi_velocity_1e5_m_per_s": 3.38, "resistivity_times_mean_free_path_1e-16_ohm_m2": 32.0, "lowest_plasma_frequency_eV": 1.58, "highest_plasma_frequency_eV": 2.69, "resistivity_times_mean_free_path_along_best_axis_1e-16_ohm_m2": 25.3, "resistivity_times_mean_free_path_along_worst_axis_1e-16_ohm_m2": 67.8}, "structure": {"cell": {"a": 4.023, "c": 12.175}, "sites": [["Zr", "2g", 0, 0, 0.3362], ["Pd", "1c", 0.5, 0.5, 0], ["Pd", "2e", 0, 0.5, 0.5], ["Pd", "2h", 0.5, 0.5, 0.3377], ["Pd", "4i", 0, 0.5, 0.1777], ["Bi", "1a", 0, 0, 0]], "relaxed_in": "r²SCAN", "starting_structure": "a calculated one from the Alexandria database"}, "ground_state": {"method": "r²SCAN", "program": "dft", "energy_above_hull_meV_per_atom": 9, "magnetic_order": "none"}, "notes_on_the_results": {"notes": ["The plasma frequency is 2.69 eV in the ab plane and 1.58 along c, with a root mean square of 2.38. On their own k-mesh, these sums have 0.31 states per eV and atom at the Fermi level.", "The resistivity times λ is 25.3 × 10⁻¹⁶ Ω m² in the ab plane and 67.8 along c, with a harmonic mean of 32.0."]}, "run_times": {"this_property": ["r²SCAN single point with band energies (12 atoms, 256 k-points, bands at 50 k-points): 21 s on 4 vCPUs (AMD EPYC).", "r²SCAN single point with band energies, 2 runs (12 atoms, 256 k-points): 9 s (bands at 115 k-points) and 33 s (bands at 320 k-points) on 16 vCPUs.", "BoltzTraP2, band interpolation and Boltzmann transport, 2 runs (12 atoms): 3 s (4 bands, 50 irreducible k-points) and 3 s (5 bands, 115 irreducible k-points) on 4 vCPUs (AMD EPYC).", "Together these used 13 vCPU-minutes."]}}